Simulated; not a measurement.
{"formula": "CaSb2Te4", "space_group": "R-3m", "property": "orbital make-up of the electronic states", "method": {"name": "r²SCAN+rVV10, with Löwdin's projections of the states", "program": "our DFT code", "known_error": "In our tests on 61 crystals, our DFT code and VASP agreed within 0.05 eV on a centre and 1 point on a share nine times in ten, but another choice of orbitals often changes a share by 10 to 60% of itself, and typically moves a centre by 0.1 eV, or by 0.3 for an early metal's d and 0.7 for a metal's p."}, "notes": ["Our DFT code projects the states on free atoms' orbitals, made orthogonal by Löwdin's method, and our own script averages over energy, so counts and shares are approximate.", "A shell's centre is the mean energy of the middle 80% of its filled states, over all its element's atoms, and its marks are the means around their 10% and 90% points. Its count includes its share of the bonds, so a formally empty shell has one too.", "Energies are from the valence-band top, and states are counted down to −17 eV. A shell may have gaps between its marks, so its centre is a mean and needn't be a level. Weight in a distant band can pull a mark far out, and the centre too.", "The shares of the highest filled and the lowest empty state are means over any states that are degenerate with them. Those within 0.3 eV can differ, since a flatter band nearby can outweigh that state.", "The rest of the states lies in shells that aren't named, such as most elements' outer s, or in no orbital, as between the atoms. Most metals' empty p shells aren't projected on, so their neighbours' counts and shares take in part of that weight.", "The empty d shell of Ca is projected on for the shares, and not for the counts.", "The d shell of Ca is wide enough to take in part of the neighbours' states, so its weight in the filled states can be too high.", "These states are calculated without spin–orbit coupling, which would split Sb 5p and Te 5p, and could mix or swap the make-up of the band edges.", "The remaining notes are on the crystal's structure and ground state.", "The ground state's two gaps alone don't show whether spin–orbit coupling has inverted the bands.", "Without spin–orbit coupling, a narrow gap in r²SCAN+rVV10 of a compound of Sb, Te, Hg or Tl can be too wide as well as too narrow.", "With spin–orbit coupling a gap in r²SCAN+rVV10 is usually too narrow, unless the bands are inverted, so it needn't be nearer the real one than the gap without."], "values": {"filled_shells": {"Sb 5s": {"electrons_per_atom": 1.9, "centre_eV": -8.93, "lower_mark_eV": -12.4, "upper_mark_eV": -1.8}, "Sb 5p": {"electrons_per_atom": 2.7, "centre_eV": null, "lower_mark_eV": null, "upper_mark_eV": -2.1}, "Te 5s": {"electrons_per_atom": 1.9, "centre_eV": -11.11, "lower_mark_eV": -12.4, "upper_mark_eV": -7.7}, "Te 5p": {"electrons_per_atom": 4.6, "centre_eV": -2.54, "lower_mark_eV": -5.1, "upper_mark_eV": -1.0}}, "shares_within_0.3_eV_of_the_valence_band_top_percent": {"Te 5p": 74, "Sb 5s": 13, "Sb 5p": 6, "Ca 3d": 3, "Te 5s": 2, "the rest": 3}, "shares_within_0.3_eV_of_the_conduction_band_bottom_percent": {"Sb 5p": 60, "Te 5p": 20, "Te 5s": 10, "Ca 3d": 5, "the rest": 5}, "shares_of_the_highest_filled_state_percent": {"Te 5p": 77, "Sb 5s": 16, "Sb 5p": 2, "Te 5s": 1, "the rest": 4}, "shares_of_the_lowest_empty_state_percent": {"Sb 5p": 65, "Te 5s": 21, "Te 5p": 6, "Ca 3d": 1, "the rest": 7}}, "structure": {"cell": {"a": 4.341, "c": 42.361}, "sites": [["Ca", "3a", 0, 0, 0], ["Sb", "6c", 0, 0, 0.4254], ["Te", "6c", 0, 0, 0.1309], ["Te", "6c", 0, 0, 0.2885]], "relaxed_in": "r²SCAN+rVV10", "starting_structure": "a calculated one, made by putting other elements into a structure from the Materials Project or the Crystallography Open Database and relaxing it with the learned potential PET-OMat"}, "ground_state": {"method": "r²SCAN+rVV10", "program": "our DFT code", "energy_above_hull_meV_per_atom": 39, "magnetic_order": "none"}, "notes_on_the_results": {"notes": ["Part of Sb 5p lies far down, among the s bands, which pull its lower mark down to −9.3 eV, and can pull its centre too, which comes out at −4.05 eV, so neither is given as a value."]}, "run_times": {"this_property": ["Our DFT code, r²SCAN+rVV10 single point with density of states, 2 runs (7 atoms, 8×8×8 k-mesh, 15×15×15 k-mesh for the density of states): 25 to 34 s each on 16 vCPUs (AMD EPYC).", "Of these, the runs added for the analysis of the shells (methods run: r²SCAN+rVV10) used 6.7 vCPU-minutes.", "Of these, the runs added for the analysis of the band edges (methods run: r²SCAN+rVV10) used 9.1 vCPU-minutes.", "A calculation may also rest on runs that weren't added for it."]}}